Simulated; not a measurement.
{"formula": "CuV5O12", "space_group": "C2", "property": "effective masses", "method": {"name": "r²SCAN+U without spin–orbit coupling or phonons, as the bare bands' conductivity masses, averaged over each edge's carriers at 300 K", "program": "The DFT code and BoltzTraP2 26.3.1"}, "notes": ["A carrier's mass is the harmonic mean over directions.", "The distance to the next band is the least at one k-point, among the states within 0.1 eV of the edge.", "A density-of-states mass is that of one band with both spins which would hold as many carriers.", "The moments are held in their order, which a real crystal may have lost at 300 K. Another order, even of nearly the same energy, can halve or double a heavy mass.", "These masses can depend strongly on the U, and with the same U two codes differed by a quarter in one of our tests. Real carriers in such a crystal may hop as small polarons, which are left out.", "Coordinates of k are in the reciprocal axes of the conventional cell.", "The remaining notes are on the crystal's structure and ground state.", "r²SCAN binds monovalent Cu in oxides too weakly against divalent Cu and the metal, by about 0.1 eV for each Cu atom in our test against measurement. So it makes Cu₂O unstable against CuO and Cu, though the real one is stable.", "In our tests on oxides, the gap in r²SCAN with a U missed measured ones by 0.5 eV on average, and was about as often too wide as too narrow.", "r²SCAN+U can choose the wrong magnetic order, or give one to a crystal that really has none."], "caution": "Some of these results are doubtful; see the notes after them.", "values": {"electron_mass_mₑ": 2.6, "electron_masses_by_direction_mₑ": {"along b": 1.8, "at 9° from the normal to the bc plane": 1.9, "at 9° from c": 16}, "electron_density_of_states_mass_mₑ": 2.2, "effective_density_of_conduction_states_at_300_K_per_cm3": 8e+19, "conduction_bottom_at": "zone-boundary point k = (1, 0, 0)", "distance_to_the_next_conduction_band_of_its_spin_eV": 0.4, "distance_to_the_conduction_bottom_of_the_other_spin_eV": 0.48, "hole_mass_mₑ": 21, "hole_masses_by_direction_mₑ": {"at 3° from a": 15, "along b": 19, "at 3° from the normal to the ab plane": 40}, "hole_density_of_states_mass_mₑ": 11, "effective_density_of_valence_states_at_300_K_per_cm3": 9.8e+20, "valence_top_at": "zone-boundary point k = (1, 0, −0.5)", "distance_to_the_next_valence_band_of_its_spin_eV": 0.47, "distance_to_the_valence_top_of_the_other_spin_eV": 0.17}, "structure": {"cell": {"a": 9.858, "b": 8.831, "c": 5.806, "beta": 109.63}, "sites": [["Cu", "2a", 0, 0.9966, 0], ["V", "2b", 0, 0.8258, 0.5], ["V", "4c", 0.1978, 0.4965, 0.4838], ["V", "4c", 0.2063, 0.3143, 0.9979], ["O", "4c", 0.1119, 0.8308, 0.8728], ["O", "4c", 0.121, 0.9877, 0.4283], ["O", "4c", 0.1305, 0.4122, 0.1954], ["O", "4c", 0.1357, 0.6752, 0.4658], ["O", "4c", 0.1457, 0.3914, 0.6949], ["O", "4c", 0.1551, 0.1371, 0.987]], "relaxed_in": "r²SCAN+U (U = 1 eV on V)", "starting_structure": "a calculated one from the Materials Project"}, "ground_state": {"method": "r²SCAN+U", "program": "dft", "energy_above_hull_meV_per_atom": 23, "magnetic_order": "ferromagnetic"}, "notes_on_the_results": {"notes": ["The gap of these bands, 0.21 eV, is well under HSE06's, 1.25, but HSE06 can overstate the gaps of such compounds, so either may be the nearer.", "The real crystal may be a metal, without these band edges.", "The remaining notes are on the crystal's structure and ground state.", "The crystal's relaxation began in space group C2 with 36 atoms in the primitive cell, and ended within 0.03 Å of a smaller cell in that group."], "on_the_method": {"known_error": "We have no test on magnets or on bands as narrow as its holes', whose masses depend strongly on the functional and the U, and whose real carriers often hop as small polarons."}}, "run_times": {"this_property": ["r²SCAN+U single point with band energies, 6 runs (18 atoms, 175 k-points, spin-polarised): from 34 s (bands at 1 k-point) to 96 s (bands at 301 k-points) on 16 vCPUs (AMD EPYC), summing to 6.6 min.", "BoltzTraP2, band interpolation and Boltzmann transport (18 atoms, 4 bands, 427 irreducible k-points): 11 s on 4 vCPUs (AMD EPYC).", "Together these used 1.8 vCPU-hours."]}}